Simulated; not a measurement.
{"formula": "K4La3PrS8", "space_group": "R-3m", "property": "effective masses", "method": {"name": "r²SCAN+rVV10 without spin–orbit coupling or phonons, as the bare bands' conductivity masses, averaged over each edge's carriers at 300 K", "program": "Our DFT code and BoltzTraP2 26.3.1", "known_error": "We have no test with 4f electrons in the core, and in our tests against HSE06 with spin–orbit coupling, r²SCAN's mean masses were 8% off for the electrons of 12 semiconductors and 13% off for the holes of nine, which were mostly too light."}, "notes": ["A carrier's mass is the harmonic mean over directions.", "The distance to the next band is the least at one k-point, among the states within 0.1 eV of the edge.", "Real 4f levels, which are left out, can lie within the gap, and then take the place of a band edge.", "Spin–orbit coupling splits a degenerate valence top, and can make the holes' density-of-states mass lighter.", "The calculated cell is nearly 4 copies of a smaller one. That folds the bands, so the next band can be the same one, brought from another wavevector.", "The remaining notes are on the crystal's structure and ground state.", "Pr is calculated as trivalent, with its 4f electrons held in the core, so their moment and levels are left out. Its PAW file is pslibrary's, regenerated with an added f projector that was set by agreement with VASP.", "The gap in r²SCAN+rVV10 is usually too narrow, but the 4f levels that are left out, above all Pr's and Tb's, can really lie inside a wide gap, and make the real one narrower still."], "values": {"electron_mass_mₑ": 0.74, "electron_masses_by_direction_mₑ": {"in the ab plane": 0.72, "along c": 0.78}, "electron_density_of_states_mass_mₑ": 0.99, "effective_density_of_conduction_states_at_300_K_per_cm3": 2.5e+19, "distance_to_the_next_conduction_band_eV": 0.02, "hole_mass_mₑ": 1.5, "hole_masses_by_direction_mₑ": {"in the ab plane": 1.1, "along c": 3.7}, "hole_density_of_states_mass_mₑ": 2.5, "effective_density_of_valence_states_at_300_K_per_cm3": 1e+20, "distance_to_the_next_valence_band_eV": 0.0}, "structure": {"cell": {"a": 8.511, "c": 21.794}, "sites": [["K", "3a", 0, 0, 0], ["K", "9e", 0.5, 0, 0], ["La", "9d", 0.5, 0, 0.5], ["Pr", "3b", 0, 0, 0.5], ["S", "6c", 0, 0, 0.2374], ["S", "18h", 0.1657, 0.8343, 0.5707]], "relaxed_in": "r²SCAN+rVV10", "starting_structure": "a calculated one from the Alexandria database"}, "ground_state": {"method": "r²SCAN+rVV10", "program": "our DFT code", "energy_above_hull_meV_per_atom": 0, "magnetic_order_without_4f_moments": "none"}, "notes_on_the_results": {"notes": ["Two bands meet at the valence top, to within 5 meV."]}, "run_times": {"this_property": ["Our DFT code, r²SCAN+rVV10 single point with band energies, 6 runs (16 atoms, 3×3×3 k-mesh): from 10 s (bands at 19 k-points) to 41 s (bands at 89 k-points) on 16 vCPUs, summing to 2.5 min.", "BoltzTraP2, band interpolation and Boltzmann transport (16 atoms, 12 bands, 455 irreducible k-points): 9 s on 4 vCPUs (AMD EPYC).", "Together these used 40 vCPU-minutes."]}}